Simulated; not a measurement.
{"material": "amorphous SiO₂/largely crystalline HfO₂ with an oxide layer of 75% Ba and 25% Sr", "family": "dipole layers between amorphous silica and largely crystalline hafnia", "design": {"dopant": "Sr", "codopant": "Ba", "share": 75}, "added_cations_1e14_per_cm2": {"Ba": 5.44, "Sr": 1.81}, "method": "Learned potentials made this structure. NEP89 quenched the two films, and PET-MAD relaxed them, and then, with every mass set to 25 u, melted the middle of the stack at 5000 K, held it at 3200 K for 4.5 ps, cooled it to 1400 K in 9 ps and then to 100 K, and relaxed it. r²SCAN at 500 eV (PAW, Γ point, dipole correction) then relaxed it for up to 12 steps, towards 0.12 eV/Å. Atoms tagged 0 stayed where the potentials put them, and those tagged 2 moved as one body. The undoped stacks' and crystalline oxides' values were calculated beforehand in the DFT code, with the same PAW files. A threshold shift is the vacuum step of a blank, which is the same stack with a layer of HfO₂, less this stack's.", "check_against_measurements": "This method missed its check: for six elements, differences between mean shifts were 0.32 V off, where 0.25 was allowed and predicting no change gives 0.44. That supports a large change's direction, and not its size. The other quantities are unchecked. No measured shift was compared for Ba. Measured with Sr alone, in other stacks: the most negative of five caps of unknown dose (Kirsch et al., Applied Physics Letters, 2008), whose shifts were 0.25 to 0.6 V in size (Sivasubramani et al., VLSI Symposium 2007).", "limits": "There is no silicon channel, gate metal or fixed charge, and the layer was put at the interface by hand. The potentials have no explicit long-range electrostatics. PET-MAD's energies favour large dipoles more than r²SCAN's do, so it probably exaggerates differences between layers. The slab's free faces can set its gap. The melt's height is fixed by an assumed volume for each oxide, which the added thickness mostly repeats.", "note": "This is one small glass. Its step scatters from glass to glass by 0.6 to 1.2 V, depending on the layer, so only the mean of many is a prediction. A state's shares are as the DFT code divides it among the atoms, and another division would give other shares.", "zero_of_the_shifts": "The blank only adds HfO₂ to HfO₂, which should shift nothing, yet its vacuum step lies 0.26 ± 0.05 V from that of the stack with no layer, for an unknown cause. So the zero of these shifts is unsure by about that much, and those from the blank were mostly more negative than the measured ones.", "threshold_shift_of_all_cells_V": {"mean": -1.369, "standard_error": 0.078, "cells": 128, "mean_from_the_stack_with_no_layer": -1.104}, "r2SCAN": {"vacuum_step_hafnia_less_silica_eV": 0.271, "slab_gap_eV": 3.574, "highest_filled_state_shares": {"O": 0.95, "Si": 0.0, "Hf": 0.04, "Ba": 0.0, "Sr": 0.0}, "lowest_empty_state_shares": {"O": 0.63, "Si": 0.14, "Hf": 0.01, "Ba": 0.18, "Sr": 0.05}, "threshold_shift_V": -2.093, "largest_force_left_eV_per_angstrom": 0.075, "dopants": {"Ba": {"effective_coordination_number": 5.32, "oxygen_bond_angstrom": 2.686, "share_of_its_oxygens_on_Si": 0.73, "share_of_its_oxygens_on_Hf": 0.37}, "Sr": {"effective_coordination_number": 4.26, "oxygen_bond_angstrom": 2.491, "share_of_its_oxygens_on_Si": 0.56, "share_of_its_oxygens_on_Hf": 0.78}}, "Si_O_Si_bridges": 41, "oxygens_on_one_Si": 14, "O_O_bonds": 0}, "structure_from_the_learned_potentials": {"cell_angstrom": [10.5, 10.5, 29.0], "elements": "O O Si O O O O O O Si Si Si Si O O Si O Si O O O Si Si O O Si O O Si O O O O Si O Si Si O O Si O O O O O O O O Si O O O Si O O O O Si Si Si Si O Si Si O O O O O Si O O Hf O O Hf O Hf Hf O O O Hf Hf O O Hf O Hf O Hf O O O Hf O Hf O O O O O Hf O O O O O O O O O O O O O O O O Hf O O Hf Hf O O O Hf O O Hf Hf O O O Hf O O Hf Hf O Hf Hf Hf Ba Ba Ba O Ba O Sr O Ba Sr Ba O O O O O", "tags": "1100100101001000111011101110101010011110011010010110010101100001001110102121212121212111222222121111122122221112111121111112112222112222122121221111111111111111", "positions_angstrom": [[3.898, 3.159, 14.39], [4.286, 8.555, 9.636], [0.344, 5.976, 5.942], [9.718, 9.804, 5.131], [4.22, 4.983, 12.43], [4.152, 6.838, 7.629], [7.251, 0.693, 5.015], [9.333, 4.279, 13.592], [0.529, 8.757, 7.249], [1.409, 0.748, 15.879], [0.458, 9.596, 8.621], [3.5, 6.407, 6.202], [3.303, 1.746, 13.721], [6.832, 5.11, 6.492], [0.654, 3.058, 7.674], [5.507, 4.121, 6.36], [7.108, 10.366, 9.482], [8.274, 9.542, 10.352], [7.876, 5.668, 8.911], [6.113, 8.684, 7.634], [1.784, 2.116, 9.967], [4.571, 3.566, 9.366], [7.656, 6.411, 10.34], [4.323, 5.068, 5.745], [8.14, 10.22, 11.775], [2.899, 8.902, 10.493], [8.885, 8.564, 15.778], [5.189, 3.599, 7.868], [0.5, 2.091, 8.972], [5.562, 2.706, 5.488], [8.659, 5.779, 11.481], [8.28, 10.356, 7.218], [2.774, 1.004, 16.741], [6.818, 10.139, 7.901], [4.544, 0.043, 5.098], [3.098, 1.542, 10.695], [7.596, 7.748, 15.201], [3.35, 4.489, 9.691], [9.676, 9.5, 9.591], [5.759, 1.071, 5.652], [3.595, 9.379, 7.249], [6.805, 4.539, 12.828], [4.357, 1.973, 9.784], [9.48, 6.137, 6.872], [3.009, 2.25, 12.159], [8.721, 3.647, 7.222], [3.735, 7.748, 5.24], [1.625, 8.916, 9.518], [0.486, 8.895, 5.615], [9.801, 2.537, 9.899], [6.143, 6.318, 11.018], [1.92, 6.02, 6.42], [4.563, 8.34, 8.053], [1.964, 4.972, 13.732], [1.916, 9.595, 5.17], [5.805, 3.854, 10.504], [0.292, 7.362, 5.046], [5.649, 4.929, 11.722], [8.285, 5.329, 13.08], [8.717, 0.44, 5.747], [3.476, 9.358, 5.621], [0.119, 4.393, 5.463], [10.071, 3.192, 6.457], [3.538, 4.723, 13.946], [9.642, 1.796, 5.745], [0.574, 0.648, 8.245], [2.845, 8.009, 11.792], [3.179, 10.459, 10.939], [0.72, 10.231, 18.17], [8.234, 5.179, 7.359], [7.773, 8.003, 10.289], [5.866, 0.78, 7.248], [6.671, 5.858, 22.458], [4.903, 3.058, 18.127], [4.922, 6.971, 22.168], [7.01, 6.782, 18.484], [6.67, 4.485, 23.931], [6.748, 1.72, 18.442], [1.424, 3.194, 23.559], [6.83, 6.985, 16.417], [3.173, 4.485, 23.929], [1.272, 7.837, 18.698], [8.422, 8.444, 23.554], [5.013, 4.336, 19.837], [1.425, 9.7, 21.972], [3.27, 3.162, 20.108], [8.564, 4.231, 19.816], [1.068, 9.66, 15.655], [3.171, 5.858, 22.456], [3.172, 9.735, 23.93], [10.172, 0.611, 22.454], [10.172, 4.488, 23.931], [3.172, 2.044, 23.985], [6.672, 7.294, 23.983], [1.495, 9.46, 19.889], [1.424, 4.449, 21.975], [10.168, 1.539, 18.605], [1.93, 5.243, 18.189], [0.656, 6.932, 16.123], [6.708, 3.157, 19.932], [3.184, 8.313, 20.295], [8.42, 4.449, 21.976], [8.422, 3.194, 23.558], [10.22, 5.461, 20.328], [10.172, 2.046, 23.983], [3.171, 7.294, 23.981], [4.922, 1.723, 22.168], [10.172, 7.297, 23.982], [8.346, 0.267, 18.203], [8.592, 2.766, 18.202], [8.861, 8.081, 18.559], [8.42, 9.699, 21.97], [5.068, 5.782, 18.351], [10.118, 0.111, 20.323], [4.986, 0.493, 18.452], [3.002, 0.374, 20.097], [8.422, 6.974, 22.167], [8.242, 5.314, 18.141], [6.714, 0.383, 20.29], [10.484, 8.417, 17.132], [3.236, 5.654, 20.374], [6.666, 8.892, 14.525], [3.327, 1.823, 18.577], [6.672, 0.608, 22.458], [10.2, 2.934, 20.124], [6.602, 1.675, 16.437], [10.171, 9.737, 23.924], [1.423, 8.444, 23.555], [4.922, 9.696, 21.974], [1.424, 1.726, 22.168], [8.256, 9.566, 19.831], [1.411, 4.208, 19.842], [4.923, 4.447, 21.973], [6.673, 2.044, 23.984], [6.673, 9.735, 23.93], [4.922, 8.442, 23.557], [4.184, 5.74, 14.981], [8.422, 1.725, 22.167], [3.172, 0.608, 22.459], [3.101, 6.843, 18.757], [1.422, 6.974, 22.166], [4.83, 9.444, 19.772], [10.171, 5.86, 22.459], [4.923, 3.193, 23.556], [0.328, 4.444, 16.044], [7.898, 2.296, 11.253], [5.614, 9.144, 12.263], [7.994, 6.624, 14.02], [2.198, 7.659, 14.327], [4.324, 0.523, 13.74], [5.759, 4.404, 16.254], [6.561, 8.368, 19.757], [4.905, 10.016, 16.121], [8.441, 0.48, 15.601], [1.419, 4.673, 11.225], [4.324, 8.377, 18.068], [0.043, 1.546, 16.343], [6.77, 5.673, 20.317], [1.847, 1.406, 14.394], [1.425, 2.6, 18.391]]}, "structure_after_r2SCAN": {"cell_angstrom": [10.5, 10.5, 29.0], "elements": "O O Si O O O O O O Si Si Si Si O O Si O Si O O O Si Si O O Si O O Si O O O O Si O Si Si O O Si O O O O O O O O Si O O O Si O O O O Si Si Si Si O Si Si O O O O O Si O O Hf O O Hf O Hf Hf O O O Hf Hf O O Hf O Hf O Hf O O O Hf O Hf O O O O O Hf O O O O O O O O O O O O O O O O Hf O O Hf Hf O O O Hf O O Hf Hf O O O Hf O O Hf Hf O Hf Hf Hf Ba Ba Ba O Ba O Sr O Ba Sr Ba O O O O O", "tags": "1100100101001000111011101110101010011110011010010110010101100001001110102121212121212111222222121111122122221112111121111112112222112222122121221111111111111111", "positions_angstrom": [[4.166, 3.018, 14.305], [4.296, 8.557, 9.626], [0.344, 5.976, 5.942], [9.718, 9.804, 5.131], [4.277, 4.95, 12.432], [4.152, 6.838, 7.629], [7.251, 0.693, 5.015], [9.394, 3.853, 13.065], [0.529, 8.757, 7.249], [1.797, 0.522, 15.704], [0.458, 9.596, 8.621], [3.5, 6.407, 6.202], [3.609, 1.627, 13.577], [6.832, 5.11, 6.492], [0.654, 3.058, 7.674], [5.507, 4.121, 6.36], [7.114, 10.345, 9.485], [8.291, 9.519, 10.34], [7.867, 5.695, 8.867], [6.113, 8.684, 7.634], [1.744, 2.078, 10.011], [4.576, 3.493, 9.361], [7.653, 6.398, 10.304], [4.323, 5.068, 5.745], [8.23, 10.169, 11.776], [2.891, 8.873, 10.475], [9.13, 8.396, 15.616], [5.189, 3.599, 7.868], [0.481, 2.087, 8.978], [5.562, 2.706, 5.488], [8.698, 5.76, 11.377], [8.28, 10.356, 7.218], [3.212, 0.691, 16.501], [6.818, 10.139, 7.901], [4.544, 0.043, 5.098], [3.117, 1.493, 10.628], [7.94, 7.448, 15.038], [3.36, 4.409, 9.714], [9.662, 9.43, 9.543], [5.759, 1.071, 5.652], [3.595, 9.379, 7.249], [6.863, 4.536, 12.793], [4.319, 1.879, 9.627], [9.48, 6.137, 6.872], [3.23, 2.223, 12.07], [8.721, 3.647, 7.222], [3.735, 7.748, 5.24], [1.629, 8.898, 9.489], [0.486, 8.895, 5.615], [9.75, 2.512, 9.859], [6.142, 6.231, 10.937], [1.92, 6.02, 6.42], [4.563, 8.34, 8.053], [2.083, 4.733, 13.78], [1.916, 9.595, 5.17], [5.804, 3.723, 10.517], [0.292, 7.362, 5.046], [5.68, 4.856, 11.687], [8.45, 5.107, 12.904], [8.717, 0.44, 5.747], [3.476, 9.358, 5.621], [0.119, 4.393, 5.463], [10.071, 3.192, 6.457], [3.665, 4.561, 13.954], [9.642, 1.796, 5.745], [0.574, 0.648, 8.245], [2.862, 7.925, 11.727], [3.139, 10.421, 10.93], [1.221, 9.99, 17.953], [8.234, 5.179, 7.359], [7.734, 7.993, 10.295], [5.866, 0.78, 7.248], [7.16, 5.54, 22.229], [5.371, 2.77, 17.873], [5.412, 6.654, 21.938], [7.494, 6.485, 18.306], [7.159, 4.167, 23.701], [7.236, 1.437, 18.191], [1.913, 2.877, 23.329], [7.201, 6.67, 16.258], [3.662, 4.168, 23.7], [1.743, 7.592, 18.418], [8.912, 8.127, 23.325], [5.479, 4.028, 19.612], [1.914, 9.382, 21.743], [3.775, 2.842, 19.886], [9.042, 3.938, 19.603], [1.294, 9.487, 15.427], [3.66, 5.54, 22.227], [3.661, 9.417, 23.701], [10.662, 0.294, 22.225], [10.661, 4.17, 23.702], [3.662, 1.727, 23.756], [7.162, 6.977, 23.754], [1.978, 9.169, 19.661], [1.913, 4.131, 21.746], [10.642, 1.262, 18.414], [2.367, 4.976, 17.969], [0.882, 6.742, 15.932], [7.176, 2.861, 19.684], [3.659, 8.0, 20.065], [8.91, 4.132, 21.746], [8.912, 2.876, 23.329], [10.708, 5.167, 20.091], [10.662, 1.728, 23.753], [3.661, 6.976, 23.752], [5.412, 1.405, 21.939], [10.662, 6.98, 23.753], [8.854, -0.018, 17.975], [9.078, 2.504, 17.982], [9.304, 7.789, 18.378], [8.91, 9.381, 21.741], [5.524, 5.505, 18.159], [10.6, -0.196, 20.097], [5.477, 0.213, 18.21], [3.495, 0.065, 19.852], [8.911, 6.656, 21.938], [8.778, 5.052, 17.918], [7.197, 0.101, 20.05], [10.818, 8.226, 16.975], [3.693, 5.338, 20.134], [6.906, 8.369, 14.205], [3.804, 1.529, 18.347], [7.161, 0.291, 22.229], [10.673, 2.639, 19.929], [7.105, 1.352, 16.181], [10.661, 9.42, 23.695], [1.913, 8.127, 23.325], [5.411, 9.378, 21.744], [1.913, 1.408, 21.938], [8.716, 9.298, 19.628], [1.902, 3.916, 19.635], [5.412, 4.129, 21.744], [7.162, 1.727, 23.755], [7.162, 9.418, 23.7], [5.412, 8.124, 23.328], [4.316, 5.566, 14.997], [8.911, 1.408, 21.938], [3.661, 0.291, 22.23], [3.564, 6.563, 18.529], [1.911, 6.657, 21.937], [5.287, 9.155, 19.528], [10.66, 5.542, 22.23], [5.412, 2.876, 23.327], [0.516, 4.289, 16.144], [7.958, 2.22, 11.417], [5.684, 8.983, 12.128], [8.548, 6.243, 14.038], [2.467, 7.476, 14.246], [4.708, 0.472, 13.518], [6.055, 4.245, 16.041], [7.018, 8.092, 19.516], [5.385, 9.792, 15.876], [8.994, 0.289, 15.293], [1.429, 4.533, 11.315], [4.751, 8.128, 17.814], [0.483, 1.371, 16.2], [7.27, 5.366, 20.081], [2.183, 1.168, 14.21], [1.914, 2.325, 18.205]]}, "run_times": ["melt and quench of 2 cells with the learned potential PET-MAD, 64 runs (160 atoms): 3,698 to 8,943 s each on 4 vCPUs (AMD EPYC, Intel Xeon).", "r²SCAN relaxation, 128 runs (160 atoms): 133 to 767 s each on 16 vCPUs (AMD EPYC, Intel Xeon).", "HSE06 single point, 4 runs (160 atoms): 456 to 1,087 s each on 16 vCPUs (AMD EPYC, Intel Xeon)."]}